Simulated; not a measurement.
{"formula": "Ba2GdInSe5", "space_group": "Cmc2_1", "property": "the gap and the moments in a hybrid functional", "method": {"name": "a hybrid functional, starting from the crystal as relaxed in r²SCAN+rVV10", "program": "dft", "settings": {"hybrid": "PBE0"}, "run_in": "PBE0", "as_run": ["The DFT code calculated the crystal as relaxed in r²SCAN+rVV10, with no atom moved and in its magnetic order, in PBE0, which has 25% exact exchange at every range, with the rest of exchange and correlation from PBE."], "in_general": "Bands and any moments are made self-consistent in the hybrid from the ground state's magnetic order, with atoms held and without spin–orbit coupling. The less a crystal screens, the more exact exchange it needs. In our tests against 125 nonmagnetic solids' measured gaps, HSE06 was mostly nearer where PBE0 gave under 5 eV, which averaged 0.5 too wide. PBE0 was nearer above. Beyond 6.5 eV both fell short. The DFT code gives the levels and the moments, and our own scripts find the band edges among them."}, "notes": ["The DFT code calculated the crystal as relaxed in r²SCAN+rVV10, with no atom moved and in its magnetic order, in PBE0, which has 25% exact exchange at every range, with the rest of exchange and correlation from PBE."], "structure": {"cell": {"a": 4.289, "b": 18.856, "c": 13.31}, "sites": [["Ba", "4a", 0, 0.1169, 0], ["Ba", "4a", 0, 0.1318, 0.3677], ["Gd", "4a", 0, 0.2106, 0.6645], ["In", "4a", 0, 0.4483, 0.2447], ["Se", "4a", 0, 0.049, 0.6316], ["Se", "4a", 0, 0.291, 0.0228], ["Se", "4a", 0, 0.3136, 0.3144], ["Se", "4a", 0, 0.3576, 0.6813], ["Se", "4a", 0, 0.4949, 0.9164]], "relaxed_in": "r²SCAN+rVV10", "starting_structure": "a measured one from the Crystallography Open Database"}, "values": {"band_gap_by_PBE0_in_eV": 2.67}, "notes_on_the_results": {"notes": ["Band gap (PBE0): 2.67 eV, direct. That is in the zone of the magnetic cell, which is twice as large as the crystal's primitive cell and folds its bands. r²SCAN+rVV10's own gap is 1.55 eV, and direct.", "Moments in PBE0: Gd 7.00 (6.98 before) μB, with a net moment of 0.00 μB per formula unit."]}, "run_times": {"this_calculation": ["PBE0 single point with band energies (36 atoms, 4 k-points, bands at 4 k-points, spin-polarised): 8.4 min on 32 vCPUs (Intel Xeon)."]}}